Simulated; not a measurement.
{"formula": "Ni14IrGe", "space_group": "Amm2", "property": "orbital make-up of the electronic states", "method": {"name": "r²SCAN, with Löwdin's projections of the states", "program": "our DFT code", "known_error": "In our tests on 61 crystals, our DFT code and VASP agreed within 0.05 eV on a centre and 1 point on a share nine times in ten, but another choice of orbitals often changes a share by 10 to 60% of itself, and typically moves a centre by 0.1 eV, or by 0.3 for an early metal's d and 0.7 for a metal's p."}, "notes": ["Our DFT code projects the states on free atoms' orbitals, made orthogonal by Löwdin's method, and our own script averages over energy, so counts and shares are approximate.", "A shell's centre is the mean energy of the middle 80% of its filled states, over all its element's atoms, and its marks are the means around their 10% and 90% points. Its count includes its share of the bonds, so a formally empty shell has one too.", "Energies are from the Fermi level, and states are counted down to −12 eV, or −17 for Ge 4s and Ge 4p. A shell may have gaps between its marks, so its centre is a mean and needn't be a level. Weight in a distant band can pull a mark far out, and the centre too.", "Densities of states are of both spins, and are converged to about 5%, except beside narrow peaks and in dips. Those at the Fermi level are averaged over about 0.1 eV, so beside a steep edge they take in its tail.", "The rest of the states lies in shells that aren't named, such as most elements' outer s, or in no orbital, as between the atoms. Most metals' empty p shells aren't projected on, so their neighbours' counts and shares take in part of that weight.", "These states are calculated without spin–orbit coupling, which would split Ir 5d.", "The remaining notes are on the crystal's structure and ground state.", "r²SCAN can give a metal moments that are too large, or that the real one lacks, and can choose the wrong order."], "values": {"filled_shells": {"Ni 3d": {"electrons_per_atom": 8.8, "centre_eV": -2.27, "lower_mark_eV": -4.3, "upper_mark_eV": -0.7}, "Ir 5d": {"electrons_per_atom": 8.1, "centre_eV": -3.74, "lower_mark_eV": -6.0, "upper_mark_eV": -0.8}, "Ge 4s": {"electrons_per_atom": 1.5, "centre_eV": -10.28, "lower_mark_eV": -11.8, "upper_mark_eV": -3.6}, "Ge 4p": {"electrons_per_atom": 3.1, "centre_eV": -5.3, "lower_mark_eV": -7.6, "upper_mark_eV": -2.1}}, "states_at_the_fermi_level_per_eV_per_atom": 1.08, "mean_states_per_eV_per_atom_in_ranges_from_the_fermi_level": {"−1.5 to 0 eV": 1.76, "−0.3 to 0 eV": 1.11, "0 to 0.3 eV": 1.04, "0 to 1.5 eV": 0.64}, "shares_at_the_fermi_level_percent": {"Ni 3d": 88, "Ir 5d": 4, "Ge 4p": 1, "the rest": 7}, "states_at_the_fermi_level_per_eV_per_atom_of_its_element": {"Ni 3d": 1.09, "Ir 5d": 0.66, "Ge 4s": 0.066, "Ge 4p": 0.18}}, "structure": {"cell": {"a": 8.162, "b": 4.969, "c": 8.692}, "sites": [["Ni", "2a", 0, 0, -0.0001], ["Ni", "2a", 0, 0, 0.5], ["Ni", "4c", 0.2439, 0, 0.6646], ["Ni", "4c", 0.2467, 0, 0.1658], ["Ni", "4d", 0, 0.2496, 0.2494], ["Ni", "4e", 0.5, 0.2486, 0.5799], ["Ni", "8f", 0.244, 0.2487, 0.4169], ["Ir", "2b", 0.5, 0, 0.8289], ["Ge", "2b", 0.5, 0, 0.3292]], "relaxed_in": "r²SCAN", "starting_structure": "a calculated one from the Alexandria database"}, "ground_state": {"method": "r²SCAN", "program": "our DFT code", "energy_above_hull_meV_per_atom": 46, "magnetic_order": "ferromagnetic"}, "notes_on_the_results": {"notes": ["Within 1.5 eV of the Fermi level the density of states, per eV and atom and averaged over about 0.1 eV, is highest (2.81) at −1.20 eV. Within 1.5 eV of the Fermi level it is lowest (0.30) at the upper end of that range."]}, "run_times": {"this_property": ["Our DFT code, r²SCAN single point with density of states (16 atoms, 320 k-points, 1,800-point k-mesh for the density of states, spin-polarised): 8.2 min on 16 vCPUs (Intel Xeon)."]}}